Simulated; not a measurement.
{"formula": "K2CaPaSe4", "space_group": "P2/m", "property": "magnetic ground state among collinear orders", "method": {"name": "r²SCAN+rVV10", "program": "dft", "known_error": "On compounds of Ce, Yb and the actinides in our tests, it told rightly whether a magnet has a net moment or is an antiferromagnet in 29 of 41, and gave moments to 30 of 43 that have no magnetic order. Its competing phases and elements may have used any of our builds. Put on one zero, their energies agreed within 0.13 meV per atom in nine of ten, but about one magnetic run in fifty ended in another state."}, "notes": ["The moments are spins alone, and a site's is that within a sphere whose radius is about 0.4 of its atom's shortest bond.", "The values with spin–orbit coupling rest on a further run, with no atom moved and the spins started along c. All the others leave it out.", "Few compounds of Pa have been made, so a missing competing phase is likelier than usual.", "A partly filled 5f shell has several states in r²SCAN, and a calculation can end in one that is up to 0.1 eV per atom above the lowest, with another gap and another ranking of the magnetic orders.", "The moments on protactinium are the spins alone, without the orbital moment, which opposes the spin and is usually as large or larger. The real moments on protactinium, and their order, may be quite different, or they may vanish.", "The fillings of the 5f orbitals in these states weren't compared, so some of the difference between them may not be a coupling of the spins.", "r²SCAN puts the filled 5f levels of protactinium too high and the empty ones too low, so the real gap may be much wider than r²SCAN's.", "With spin–orbit coupling a gap in r²SCAN+rVV10 is usually too narrow, so it needn't be nearer the real one than the gap without."], "caution": "Some of these results are doubtful; see the notes after them.", "structure": {"cell": {"a": 7.356, "b": 4.294, "c": 7.917, "beta": 108.06}, "sites": [["K", "1a", 0, 0, 0], ["K", "1e", 0.5, 0.5, 0], ["Ca", "1f", 0, 0.5, 0.5], ["Pa", "1g", 0.5, 0, 0.5], ["Se", "2m", 0.2482, 0, 0.7087], ["Se", "2n", 0.2715, 0.5, 0.2897]], "relaxed_in": "r²SCAN+rVV10", "starting_structure": "a calculated one from the Alexandria database"}, "values": {"magnetic_order": "antiferromagnetic", "kind_of_order_is_decided_in_this_method": true, "net_moment_μB_per_formula_unit": 0.0, "site_moments_μB": {"Pa": [0.98, -0.98]}, "with_spin_orbit": {"sizes_of_spin_moments_μB": {"Pa": 0.89}}, "without_it_on_the_same_k_points": {"sizes_of_spin_moments_μB": {"Pa": 0.98}}, "list_of_orders": [{"order": "the ground state's order (spins opposed in all of the Pa–Pa pairs at 4.25 Å, none at 7.38 Å and none at 7.93 Å)", "energy_meV_per_magnetic_atom": -117}, {"order": "spins opposed in all of the Pa–Pa pairs at 4.25 Å, none at 7.38 Å and all at 7.93 Å", "energy_meV_per_magnetic_atom": -117}, {"order": "spins opposed in all of the Pa–Pa pairs at 4.25 Å, all at 7.38 Å and none at 7.93 Å", "energy_meV_per_magnetic_atom": -117}, {"order": "spins opposed in all of the Pa–Pa pairs at 4.25 Å, all at 7.38 Å and all at 7.93 Å", "energy_meV_per_magnetic_atom": -116}, {"order": "parallel spins", "energy_meV_per_magnetic_atom": 0}]}, "ground_state": {"method": "r²SCAN+rVV10", "program": "dft", "energy_above_hull_meV_per_atom": 3}, "notes_on_the_results": {"notes": ["By their coarse meshes of k-points, the list's energies can be several meV off.", "Spins are opposed in all of the Pa–Pa pairs at 4.29 Å. The spins form alternating (010) layers, 4.3 Å apart.", "This is the lowest state found from nine collinear starts. The list's distances and energies, per Pa, are from rougher runs with fewer k-points, on the structure relaxed from parallel spins. With the two compared states relaxed and with the full k-points, this state lies 118 meV per Pa below parallel spins. The list leaves out further states, from 0.0 up."]}}